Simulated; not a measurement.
{"formula": "La2Zr2O5Te2", "space_group": "I4/mmm", "property": "band gap", "method": {"name": "HSE06, without phonons or spin–orbit coupling, but for the values that name the coupling", "program": "dft", "known_error": "In our tests on 150 semiconductors to which it gave 1 to 4 eV, HSE06 missed the measured gap by 0.3 eV on average, and was up to about 1 eV too narrow in ionic ones."}, "notes": ["The change that spin–orbit coupling makes to the gap is from HSE06 made self-consistent with it.", "In our tests on 16 gaps under 4 eV, HSE06 with the coupling was 0.2 eV narrower than measured on average, and it can be 1 eV narrower in an ionic crystal."], "values": {"band_gap_eV": 1.73, "gap_type": "direct", "valence_top_at": "Γ", "conduction_bottom_at": "Γ", "least_direct_gap_eV": 1.73, "band_gap_with_spin_orbit_eV": 1.41, "least_direct_gap_with_spin_orbit_eV": 1.41}, "structure": {"cell": {"a": 4.111, "c": 26.722}, "sites": [["La", "4e", 0, 0, 0.3493], ["Zr", "4e", 0, 0, 0.0728], ["O", "2a", 0, 0, 0], ["O", "8g", 0, 0.5, 0.0914], ["Te", "4e", 0, 0, 0.2009]], "relaxed_in": "r²SCAN+rVV10", "starting_structure": "a calculated one from the Alexandria database"}, "ground_state": {"method": "r²SCAN+rVV10", "program": "dft", "energy_above_hull_meV_per_atom": 99, "band_gap_eV": 1.19, "band_gap_with_spin_orbit_eV": 0.91, "magnetic_order": "none"}, "run_times": {"this_property": ["HSE06 single point with band energies (11 atoms, 81 k-points, bands at 1 k-point): 17 s on 16 vCPUs (AMD EPYC).", "HSE06 single point (11 atoms, 25 k-points): 8 s on 16 vCPUs (AMD EPYC).", "HSE06+SOC single point (11 atoms, 25 k-points): 36 s on 16 vCPUs (AMD EPYC).", "Together these used 16 vCPU-minutes."]}}